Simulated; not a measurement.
{"material": "amorphous Sb₃₄P₁₄Te₅₂", "family": "infrared chalcogenide glasses", "design": {"base": "Te", "second": "P", "second_percent": 14, "third": "Sb", "third_percent": 34, "fourth": null, "fourth_percent": 0}, "nominal_atomic_percent": {"P": 14.0, "Sb": 34.0, "Te": 52.0}, "method": "One cell of this glass, which learned potentials quenched from the melt and DFT then relaxed. One cell's values scatter about the glass's. The melts were cooled under a load, which was chosen to bring six trial glasses near their measured densities. So fast a quench leaves more disorder than a real glass has, and the composition may really crystallise or unmix. VASP then calculated the cells in r²SCAN+rVV10 at one k-point, without spin. A cell counts as relaxed if no force is over 0.15 eV/Å. A learned potential proposes how the ions follow a strain or a field, and directions in which it slides are pinned. That can leave one cell's modulus a fifth too high. The moduli are Voigt's averages, an upper bound. Neighbours are counted within 0.4 Å of the sum of their covalent radii but not across four-membered rings, and their means are over the atoms. The mean bond length averages each kind of bond's median. The formation energy is from the elements' crystals and molecules, whose runs had their own cutoff and k-meshes, with no correction. The electrons' responses are plain r²SCAN's. The spectrum is of independent electrons on a finer mesh, with the empty bands raised by HSE06's shift. Tauc's line is fitted where α is 100,000 to 400,000 per cm. The index is at 1550 nm, from that spectrum alone. The index leaves out the defects' absorption, below the Tauc gap or under 0.25 eV in r²SCAN. A nearly gapless cell's index can be a fifth from the others'.", "check_against_measurements": {"summary": "Against measurements on chalcogenide films and glasses, this method's mean error, and its root-mean-square error in a change, were: density 3% low and 4% (32 cases, and 1 with no value); Young's modulus 14% low and 20% (32 cases); index 7% high and 11% (18 cases); dielectric constant κ 4% high and 24% (8 cases, and 2 with no value); Tauc gap 22% low and 29% (27 cases). Over amorphous materials of all sorts, they were 1% high and 2% for 50 bond lengths, and 1% high and 13% for 53 coordination numbers. Between like materials the Tauc gap did no better than predicting no change. There were too few cases to judge dielectric constant κ. No formation energy or thermal conductivity was compared.", "properties": {"density": {"bar": "met", "least_change_taken_as_resolved": "10%"}, "Young's modulus": {"bar": "missed, with an error in a change of 20%, against a bar of 13% and 44% for predicting no change", "least_change_taken_as_resolved": "22%"}, "refractive index": {"bar": "missed, with an error in a change of 11%, against a bar of 3.5% and 22% for predicting no change", "least_change_taken_as_resolved": "13%"}, "mean bond length": {"bar": "missed, with an error in a change of 2.7% among films, against a bar of 2% and 22% for predicting no change", "least_change_taken_as_resolved": "4%"}, "mean coordination number": {"bar": "missed, with an error in a change of 13% (15% among films), against a bar of 10% and 69% for predicting no change", "least_change_taken_as_resolved": "17%"}}, "failed": {"Tauc gap, between like materials": "an error in a change of 29%, against a bar of 9% and 24% for predicting no change"}}, "atoms_in_the_cell": {"P": 14, "Sb": 34, "Te": 52}, "density_g_per_cm3": 5.501, "youngs_modulus_gpa": 17.313, "mean_coordination": 2.6, "mean_bond_length_angstrom": 2.776, "formation_energy_ev_per_atom": 0.037, "static_dielectric_constant": 40.421, "refractive_index": 4.742, "tauc_gap_ev": 0.733, "bulk_modulus_gpa": 15.021, "shear_modulus_gpa": 6.618, "electronic_dielectric_constant": 18.283, "hse06_gap_between_levels_at_gamma_ev": 0.96, "failures": [], "structure_from_the_learned_potential": {"cubic_cell_side_angstrom": 14.705, "positions_angstrom": {"P": [[1.526, 7.083, 9.695], [1.419, 9.78, 4.514], [2.624, 10.631, 6.162], [1.54, 12.575, 2.811], [4.446, 13.205, 6.732], [2.641, 13.88, 5.717], [1.18, 12.342, 6.319], [0.267, 11.687, 4.4], [2.269, 9.341, 7.941], [0.046, 9.15, 7.552], [1.574, 6.06, 7.735], [2.735, 7.565, 6.631], [2.994, 14.055, 3.531], [0.529, 7.362, 6.27]], "Sb": [[14.629, 13.888, 1.17], [7.292, 1.425, 14.6], [4.377, 2.935, 3.709], [4.967, 9.492, 14.262], [4.284, 3.745, 9.583], [10.2, 0.65, 1.876], [8.254, 8.861, 5.956], [2.305, 12.225, 11.927], [10.429, 7.687, 12.484], [1.465, 1.49, 6.446], [12.304, 6.116, 6.47], [3.372, 10.675, 2.863], [8.563, 2.809, 11.236], [4.677, 3.34, 12.442], [12.849, 9.532, 0.658], [12.888, 0.809, 3.934], [14.251, 0.241, 9.576], [1.097, 3.972, 0.003], [11.928, 10.353, 6.141], [12.344, 2.796, 11.382], [5.941, 12.527, 4.739], [11.749, 2.354, 7.239], [5.312, 0.899, 7.108], [12.559, 4.783, 2.644], [4.063, 7.199, 3.209], [12.711, 10.738, 11.142], [11.807, 12.726, 13.056], [1.509, 4.872, 10.979], [4.956, 9.86, 10.181], [7.765, 7.016, 1.185], [7.073, 6.278, 7.865], [10.351, 3.987, 14.44], [8.441, 12.909, 6.333], [9.744, 10.892, 9.892]], "Te": [[7.517, 14.645, 8.481], [3.197, 14.413, 14.075], [13.986, 0.49, 12.359], [10.2, 1.344, 13.302], [13.986, 5.018, 12.817], [9.644, 10.736, 4.35], [13.244, 2.504, 0.854], [10.615, 5.363, 10.792], [2.325, 0.749, 9.105], [9.143, 3.352, 2.202], [6.421, 1.114, 4.519], [10.98, 7.024, 0.508], [7.068, 10.256, 12.092], [1.934, 5.314, 3.837], [4.767, 6.574, 9.495], [2.52, 8.686, 1.072], [1.78, 1.56, 3.225], [0.012, 11.607, 14.278], [11.902, 7.498, 4.069], [2.745, 9.426, 11.987], [0.118, 6.27, 1.731], [3.08, 5.889, 13.145], [4.51, 12.635, 10.244], [13.697, 14.438, 6.409], [13.738, 8.642, 12.81], [4.808, 12.164, 0.498], [6.16, 5.578, 5.161], [0.263, 11.978, 9.907], [10.441, 10.647, 14.462], [7.063, 3.535, 8.587], [13.753, 3.733, 4.99], [7.506, 7.443, 12.555], [2.13, 2.005, 12.49], [11.393, 12.413, 8.088], [3.488, 3.861, 6.232], [8.614, 6.566, 4.029], [5.276, 5.549, 1.303], [12.323, 12.977, 2.493], [7.474, 10.856, 8.149], [6.873, 9.597, 1.755], [9.323, 13.119, 11.604], [7.979, 13.727, 1.309], [13.845, 7.877, 9.524], [5.544, 9.71, 5.544], [10.736, 1.058, 9.545], [7.617, 4.471, 13.442], [9.962, 4.545, 6.787], [6.378, 0.856, 11.901], [10.156, 0.638, 4.806], [10.899, 8.379, 7.871], [13.936, 3.345, 8.947], [4.579, 1.707, 0.822]]}}, "structure_relaxed_by_dft": {"cubic_cell_side_angstrom": 15.013, "positions_angstrom": {"P": [[1.465, 7.369, 9.891], [1.684, 10.024, 4.55], [2.736, 10.857, 6.305], [1.662, 12.909, 2.938], [4.432, 13.445, 6.991], [2.661, 14.189, 5.921], [1.256, 12.56, 6.417], [0.413, 11.877, 4.482], [2.227, 9.597, 8.045], [0.011, 9.337, 7.62], [1.604, 6.291, 7.96], [2.697, 7.785, 6.785], [3.065, 14.395, 3.736], [0.501, 7.487, 6.446]], "Sb": [[0.058, 14.161, 1.213], [7.388, 1.446, 14.883], [4.385, 3.076, 3.917], [5.175, 9.536, 14.569], [4.495, 3.942, 9.767], [10.278, 0.537, 1.9], [8.396, 8.993, 6.013], [2.797, 12.408, 12.708], [10.599, 7.795, 12.705], [1.312, 1.477, 6.669], [12.507, 6.249, 6.532], [3.508, 11.015, 2.865], [8.797, 3.001, 11.512], [4.811, 3.573, 12.686], [13.024, 9.69, 0.604], [13.101, 0.776, 3.985], [14.556, 14.633, 9.818], [0.92, 4.119, 14.965], [12.109, 10.613, 6.21], [12.662, 2.722, 11.438], [5.995, 12.712, 5.034], [11.956, 2.436, 7.4], [5.245, 0.859, 7.364], [12.817, 4.856, 2.673], [4.055, 7.361, 3.277], [13.062, 10.981, 11.37], [12.239, 12.975, 13.335], [1.469, 5.17, 11.218], [5.142, 10.139, 10.474], [7.884, 7.16, 1.245], [7.216, 6.366, 8.0], [10.65, 4.064, 14.759], [8.479, 13.112, 6.663], [10.015, 11.141, 10.156]], "Te": [[7.535, 14.99, 8.662], [3.027, 0.239, 14.364], [14.324, 0.475, 12.472], [10.446, 1.497, 13.473], [14.234, 5.151, 12.967], [9.734, 10.962, 4.528], [13.514, 2.592, 0.819], [10.871, 5.446, 11.103], [2.177, 0.442, 9.197], [9.648, 3.367, 2.313], [6.313, 1.134, 4.769], [11.165, 7.257, 0.463], [7.297, 10.302, 12.389], [1.937, 5.424, 3.932], [4.866, 6.758, 9.603], [2.631, 8.933, 1.176], [1.872, 1.564, 3.386], [0.036, 11.839, 14.657], [12.07, 7.552, 4.096], [2.919, 9.617, 12.264], [0.125, 6.33, 1.712], [3.115, 6.039, 13.332], [4.839, 12.904, 10.77], [14.065, 14.618, 6.359], [14.043, 8.92, 13.065], [4.651, 12.263, 0.052], [6.284, 5.782, 5.295], [0.5, 12.005, 10.353], [10.714, 10.93, 14.634], [7.192, 3.642, 8.734], [13.979, 3.827, 5.046], [7.724, 7.464, 12.857], [2.297, 2.19, 12.47], [11.599, 12.589, 8.244], [3.394, 4.061, 6.349], [8.79, 6.712, 4.111], [5.333, 5.799, 1.341], [12.772, 13.281, 2.544], [7.696, 11.007, 8.444], [7.079, 9.802, 1.721], [9.682, 13.383, 11.862], [7.948, 14.062, 1.369], [14.062, 8.106, 9.61], [5.651, 9.906, 5.683], [10.812, 1.217, 9.722], [7.875, 4.547, 13.874], [10.184, 4.611, 6.759], [6.589, 1.001, 12.167], [10.362, 0.466, 4.763], [11.139, 8.582, 7.886], [14.167, 3.375, 8.942], [4.703, 1.716, 0.916]]}}, "run_times": ["melt and quench on a learned NEP in LAMMPS, and an anneal on PET-MAD-S 1.6, 6 runs (100 atoms): 796 to 1,068 s each on 4 vCPUs (AMD EPYC).", "r²SCAN+rVV10 relaxation in VASP, 6 runs (100 atoms): 800 to 2,171 s each on 16 vCPUs (AMD EPYC, Intel Xeon).", "r²SCAN response to a field in VASP, 4 runs (100 atoms): 1,385 to 7,873 s each on 16 vCPUs (AMD EPYC, Intel Xeon).", "r²SCAN+rVV10 elastic constants in VASP, 6 runs (100 atoms): 929 to 1,639 s each on 16 vCPUs (AMD EPYC, Intel Xeon).", "HSE06 levels in VASP, 4 runs (100 atoms): 223 to 250 s each on 16 vCPUs (AMD EPYC).", "r²SCAN optical spectrum in VASP, 4 runs (100 atoms): 510 to 893 s each on 16 vCPUs (AMD EPYC, Intel Xeon).", "r²SCAN+rVV10 force constants in VASP, 3 runs (100 atoms): 533 to 821 s each on 16 vCPUs (AMD EPYC, Intel Xeon)."]}